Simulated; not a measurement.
{"about": "The threshold displacement energy is the least kinetic energy that one atom of a crystal has to be given for a defect to be left behind. It decides which ions and electrons damage the crystal in plasma etching, ion implantation and electron microscopy, and it depends strongly on the direction of the kick.", "case": "C, bonded to 4 Si, in SiC (4H structure), kicked in one direction (random direction 1, along [−1 0.52 0.48 0.73], 45° from pointing at a bonded neighbour)", "series": ["Displacing C, bonded to 4 Si, in SiC (4H structure), as the kick's direction (indexed in hexagonal axes) changes", "Displacing an atom X, bonded to 4 A, in crystals AX of the 4H structure, with the kick's direction fixed (random direction 1, along [−1 0.52 0.48 0.73], 45° from pointing at a bonded neighbour), as the crystal changes"], "method": "Born–Oppenheimer molecular dynamics in r²SCAN, in VASP (plane waves to 400 eV, the PAW files Si_GW, C_GW_new, the Γ point alone, no spin, and Gaussian smearing of 0.1 eV), in a cell of 192 atoms at the lattice constants of r²SCAN. One atom of the relaxed crystal is given the kick, and our own velocity Verlet integrator moves the atoms on VASP's forces. Friction on the half of the atoms that lie farthest from the kick stands in for the rest of the crystal. A trajectory ends once every atom is back on a site of its own element, though not necessarily its first one, or once the damage has stopped changing. What is left is then relaxed, and counts as damage if an atom is still out of place and the cell lies over 0.5 eV above the perfect one. The kick is raised in strides of 20%, or more while no atom gets far, and the first stride that leaves damage is halved. Where an atom first went over 1.8 bonds and came back, at under two thirds of the threshold, the kicks 9.5% on either side are tried too. Of this element's two sites, the struck one is that with an atom of the other element 3.15 Å away along c.", "limits": "The nuclei are classical and start at rest, with no thermal or zero-point motion, which would blur the threshold. The electrons stay in their lowest state without spin, so excited states and doping play no part. The cell as a whole is neutral, though a vacancy and an interstitial in it can take opposite charges. Damage counts as lasting if it's still there at the end, however small the barrier to its healing, so much of it may not survive at room temperature. A stronger kick doesn't always leave more damage, and a narrow window of damage can be missed between the kicks that were tried, or below them.", "tests_of_the_method": "The cell's size, the friction and the rules for ending a trajectory were tested without DFT, on 180 thresholds in eight classical models of Si, diamond, SiC, GaN, CdTe, quartz and MgO, against longer runs in cells of about 4,000 atoms with no friction, and with the damage relaxed in both. Of the thresholds for any damage, 60% were the same and 86% within 20%, but 8% differed by over a factor of 1.5, and those for a vacancy and an interstitial did about as well. In the same models a search in steps of 9.5% found a lower window of damage in a tenth of the cases, a median 30% lower. The PAW files' errors at short range are from two free atoms' energy in r²SCAN, in VASP at 400 eV, less that with all electrons, in PySCF. Of 24 relaxed vacancy–interstitial pairs that were drawn at random (in Al2O3, AlN, GaAs, Ge, MgO, Si3N4, SiC, SiGe, SiO2), and run for 0.5 ps at about 250 K, 24 lasted. ", "lab_check": "In tetrahedral semiconductors this method passed its check against measurements. It sets r²SCAN's least threshold for a vacancy and an interstitial, over 10 to 16 directions, against one study's least threshold for each atom, as measured by irradiation with electrons: Si in Si, 10.4 against 12.9 eV (−19%, Loferski and Rappaport, Phys. Rev. 111, 432 (1958)); Ge in Ge, 9.52 against 14.5 eV (−34%, Loferski and Rappaport, Phys. Rev. 111, 432 (1958)); C in diamond, 31.1 against 35 eV (−11%, Phys. Rev. B 14, 3690 (1976)); C in SiC (3C), 18 against 21 eV (−14%, Limoge, C. R. Physique 9, 370 (2008)); As in GaAs, 10.4 against 10 eV (+4%, Barry et al., IEEE Trans. Nucl. Sci. 37, 1726 (1990)); P in InP, 10.4 against 8 eV (+30%, Massarani and Bourgoin, Phys. Rev. B 34, 2470 (1986)); Ga in GaN, 23.7 against 19 eV (+25%, IEEE Trans. Nucl. Sci. (2002)). The median error is 19%, against a pass mark of 25%. Of the 13 pairs whose measured values differ by a factor of 1.5 or more, 11 are in the right order, against a mark of 80%, and the error in their log ratios is 32% of those ratios' size, against a mark of 50%. Our rule for an empty site was changed after InP's first results had been seen. That is 7 of the 14 atoms that were planned, and the rest were left out for their cost and their little use in chips. Indium in InP wasn't among them, as its two measurements disagree (3 to 4 eV, and 6.7), but our 10.4 eV is at least 55% over both, and with 6.7 the pairs' order would just miss its mark. Our damage may be among any element and has to last only a picosecond or less, whereas a measurement is put down to one element, and sees only defects that last far longer.", "crystal_in_r²SCAN": {"name": "SiC (4H structure)", "axes_in_which_directions_are_indexed_Å": {"a": [3.077, 0.0, 0.0], "b": [-1.539, 2.665, 0.0], "c": [0.0, 0.0, 10.075]}, "volume_per_atom_Å³": 10.33, "masses_Da": {"Si": 28.08, "C": 12.01}, "shortest_distance_between_the_supercell's_images_Å": 13.7, "the_struck_atom's_bonds_Å": {"Si": [1.88, 1.89, 1.89, 1.89]}, "the_struck_atom's_Bader_charge": -2.74, "mean_Bader_charges": {"Si": 2.74, "C": -2.74}}, "direction": {"name": "random direction 1, along [−1 0.52 0.48 0.73], 45° from pointing at a bonded neighbour", "unit_vector": [-0.534, 0.014, 0.845], "atoms_near_its_line": [{"element": "Si", "ahead_Å": 0.56, "aside_Å": 1.8}, {"element": "Si", "ahead_Å": 1.34, "aside_Å": 1.32}, {"element": "Si", "ahead_Å": 2.66, "aside_Å": 1.68}, {"element": "C", "ahead_Å": 2.94, "aside_Å": 0.93}, {"element": "Si", "ahead_Å": 4.3, "aside_Å": 0.92}]}, "threshold_displacement_energy_in_r²SCAN": {"for_any_lasting_damage": {"eV": 26.0, "between_eV": [24.8, 27.1]}, "for_a_vacancy_and_an_interstitial": {"eV": 26.0, "between_eV": [24.8, 27.1]}, "about": "Each is the middle of the two kicks that it lies between. The second needs an empty site: one that is left over when as many sites as possible are each given an atom of their own, within 0.8 of their shortest bond, or 0.65 for an atom of another element that has a nearer site. The second is usually sought up to three times the first, or 153 eV. The first also counts switched bonds and swapped atoms, if they cost over 0.5 eV. Either counts damage among any of the crystal's elements, and not only the struck one."}, "kicks_tried_in_r²SCAN": [{"kick_eV": 11.9, "outcome": "no damage: the crystal healed", "farthest_move_of_the_struck_atom_Å": 1.51, "most_kinetic_energy_of_another_atom_eV": 1.5, "fs": 87, "steps": 53, "drift_in_energy_as_percent_of_the_kick": 0.6}, {"kick_eV": 14.3, "outcome": "no damage: the crystal healed", "farthest_move_of_the_struck_atom_Å": 1.75, "most_kinetic_energy_of_another_atom_eV": 1.7, "fs": 77, "steps": 45, "drift_in_energy_as_percent_of_the_kick": 1.0}, {"kick_eV": 17.2, "outcome": "no damage: the crystal healed", "farthest_move_of_the_struck_atom_Å": 2.08, "most_kinetic_energy_of_another_atom_eV": 2.2, "fs": 108, "steps": 63, "drift_in_energy_as_percent_of_the_kick": 0.4}, {"kick_eV": 20.6, "outcome": "no damage: the crystal healed", "farthest_move_of_the_struck_atom_Å": 2.6, "most_kinetic_energy_of_another_atom_eV": 2.6, "fs": 110, "steps": 75, "drift_in_energy_as_percent_of_the_kick": -0.4}, {"kick_eV": 24.8, "outcome": "no damage: the crystal healed", "farthest_move_of_the_struck_atom_Å": 3.38, "most_kinetic_energy_of_another_atom_eV": 2.4, "fs": 133, "steps": 93, "drift_in_energy_as_percent_of_the_kick": -0.3}, {"kick_eV": 27.1, "outcome": "damage (empty sites: 1 C; atoms between sites or sharing one: 2 C)", "farthest_move_of_the_struck_atom_Å": 4.39, "most_kinetic_energy_of_another_atom_eV": 2.6, "stored_energy_eV": 11.72, "fs": 510, "steps": 207, "drift_in_energy_as_percent_of_the_kick": -0.8}, {"kick_eV": 29.7, "outcome": "damage (empty sites: 1 C; atoms between sites or sharing one: 2 C)", "farthest_move_of_the_struck_atom_Å": 4.9, "most_kinetic_energy_of_another_atom_eV": 2.8, "stored_energy_eV": 11.86, "fs": 353, "steps": 169, "drift_in_energy_as_percent_of_the_kick": 0.2}], "course_of_the_weakest_damaging_kick_in_r²SCAN": {"kick_eV": 27.1, "columns": ["fs", "the struck atom's distance from its site, Å", "its kinetic energy, eV", "the cell's potential energy, eV"], "rows": [[2.16, 0.44, 24.8, 2.3], [3.24, 0.66, 22.32, 4.74], [4.94, 0.96, 18.58, 8.16], [7.43, 1.37, 16.37, 9.4], [10.85, 1.88, 13.23, 12.06], [16.37, 2.54, 6.79, 16.56], [23.77, 3.17, 4.39, 17.95], [35.57, 3.76, 1.24, 21.01], [53.82, 4.31, 0.76, 22.3], [81.29, 4.2, 0.12, 20.58], [121.29, 4.23, 0.2, 19.94], [182.94, 4.16, 0.03, 18.94], [269.86, 3.92, 0.32, 17.06], [407.57, 4.22, 0.08, 14.93]], "highest_potential_energy": {"eV": 23.03, "as_percent_of_the_kick": 85, "fs": 59.6, "the_struck_atom's_distance_from_its_site_Å": 4.38}, "most_kinetic_energy_of_another_atom": {"element": "C", "eV": 2.59, "fs": 106.5}, "closest_approaches_Å": {"C–C": 1.29, "C–Si": 1.43, "Si–Si": 2.33}, "error_of_the_PAW_files_for_two_free_atoms_that_close_as_percent_of_the_kick": {"C–C": 0.1, "C–Si": 0.0}}, "what_it_leaves_in_r²SCAN": {"kick_eV": 27.1, "the_struck_atom_ends": "sharing a site of C with an atom of C, 4.1 Å from its start", "empty_sites": [{"element": "C", "from_the_struck_atom's_site_Å": 0.0}], "atoms_out_of_place": 2, "those_atoms": [{"atom": "the struck C (number 4)", "moved_Å": 4.12, "nearest_site": "C", "from_that_site_Å": 0.67, "from_the_nearest_empty_site_or_its_periodic_image_Å": 4.12, "shares_that_site_with_number": 30, "neighbours_Å": [["C", 1.34], ["Si", 1.79], ["Si", 1.79]]}, {"atom": "another C (number 30)", "moved_Å": 0.69, "nearest_site": "C", "from_that_site_Å": 0.69, "from_the_nearest_empty_site_or_its_periodic_image_Å": 4.63, "shares_that_site_with_number": 4, "neighbours_Å": [["C", 1.34], ["Si", 1.78], ["Si", 1.78]]}], "atoms_that_took_a_like_atom's_site": 0, "stored_energy_eV": 11.72, "stored_as_percent_of_the_kick": 43}, "energies_by_method": {"about": "Single points in VASP, without spin, on the r²SCAN structures from the kick of 27.1 eV, each less the perfect cell's energy in the same method. They show how far the methods agree on the energies behind the threshold, and aren't thresholds themselves.", "potential_energy_of_its_highest_frame": {"r²SCAN": {"eV": 23.03}, "PBEsol": {"eV": 21.37, "percent_over_r²SCAN": -7.2}, "RPBE": {"eV": 21.95, "percent_over_r²SCAN": -4.7}, "HSE06": {"eV": 23.12, "percent_over_r²SCAN": 0.4}, "with_other_settings": {"r²SCAN on four k-points": {"eV": 22.98, "percent_over_r²SCAN": -0.2}}, "the_methods_agree_on_its_sign": true}, "energy_stored_in_the_relaxed_damage": {"r²SCAN": {"eV": 11.72}, "PBEsol": {"eV": 10.71, "percent_over_r²SCAN": -8.6}, "RPBE": {"eV": 11.0, "percent_over_r²SCAN": -6.1}, "HSE06": {"eV": 11.74, "percent_over_r²SCAN": 0.2}, "with_other_settings": {"r²SCAN on four k-points": {"eV": 11.78, "percent_over_r²SCAN": 0.6}}, "the_methods_agree_on_its_sign": true}, "spin": "In r²SCAN, from parallel moments on the atoms around the damage, spin lowers its energy by 0.10 eV (1%), with a net moment of 0.0 μB."}, "projectiles_from_r²SCAN's_threshold_for_any_damage": {"about": "The least energy with which each could hand a free atom of this element 26.0 eV, in one head-on collision. These aren't a real ion's thresholds: it loses energy on its way in and pushes on several atoms at once, but in a compound can hand on more by way of another element's atom.", "ions_eV": {"H": 91.0, "He": 34.7, "B": 26.1, "F": 27.4, "Ar": 36.6, "As": 54.6, "Xe": 84.6}, "electron_keV": 127.0}, "structures": {"about": "Lengths are in Å, positions are Cartesian, and atoms are counted from 0.", "primitive_cell": {"symbols": ["Si", "Si", "Si", "Si", "C", "C", "C", "C"], "cell": [[3.0771, 0.0, 0.0], [-1.5386, 2.6649, 0.0], [0.0, 0.0, 10.075]], "positions": [[1.5386, 2.6649, 10.0748], [0.0, 0.0, 5.0373], [0.0, 1.7766, 2.519], [1.5386, 0.8883, 7.5565], [0.0, 0.0, 1.8881], [0.0, 0.0, 6.9256], [0.0, 1.7766, 4.4136], [1.5386, 0.8883, 9.4511]]}, "struck_atom_of_the_primitive_cell": 4, "supercell_in_primitive_vectors": [[-3, 0, 1], [3, 0, 1], [5, 4, 0]], "struck_atom_of_the_supercell": {"number": 4, "starts_at": [-6.155, 0.0, 11.963]}, "supercell_after_the_kick_of_27.1_eV": {"symbols": ["Si", "Si", "Si", "Si", "C", "C", "C", "C", "Si", "Si", "Si", "Si", "C", "C", "C", "C", "Si", "Si", "Si", "Si", "C", "C", "C", "C", "Si", "Si", "Si", "Si", "C", "C", "C", "C", "Si", "Si", "Si", "Si", "C", "C", "C", "C", "Si", "Si", "Si", "Si", "C", "C", "C", "C", "Si", "Si", "Si", "Si", "C", "C", "C", "C", "Si", "Si", "Si", "Si", "C", "C", "C", "C", "Si", "Si", "Si", "Si", "C", "C", "C", "C", "Si", "Si", "Si", "Si", "C", "C", "C", "C", "Si", "Si", "Si", "Si", "C", "C", "C", "C", "Si", "Si", "Si", "Si", "C", "C", "C", "C", "Si", "Si", "Si", "Si", "C", "C", "C", "C", "Si", "Si", "Si", "Si", "C", "C", "C", "C", "Si", "Si", "Si", "Si", "C", "C", "C", "C", "Si", "Si", "Si", "Si", "C", "C", "C", "C", "Si", "Si", "Si", "Si", "C", "C", "C", "C", "Si", "Si", "Si", "Si", "C", "C", "C", "C", "Si", "Si", "Si", "Si", "C", "C", "C", "C", "Si", "Si", "Si", "Si", "C", "C", "C", "C", "Si", "Si", "Si", "Si", "C", "C", "C", "C", "Si", "Si", "Si", "Si", "C", "C", "C", "C", "Si", "Si", "Si", "Si", "C", "C", "C", "C", "Si", "Si", "Si", "Si", "C", "C", "C", "C"], "cell": [[-9.2314, 0.0, 10.075], [9.2314, 0.0, 10.075], [9.2314, 10.6595, 0.0]], "positions": [[-4.62, 2.68, 20.15], [-6.1, 0.0, 15.12], [-5.94, 1.67, 12.66], [-4.61, 0.89, 17.63], [-8.71, 1.51, 14.82], [-6.15, -0.01, 17.01], [-5.94, 1.78, 14.53], [-4.63, 0.89, 19.53], [-1.58, 2.69, 20.09], [-3.03, 0.01, 15.13], [-3.01, 1.8, 12.6], [-1.54, 0.89, 17.62], [-3.02, 0.03, 11.97], [-3.07, 0.0, 17.0], [-2.99, 1.78, 14.49], [-1.57, 0.9, 19.5], [-3.09, 5.35, 20.15], [-4.49, 2.68, 15.13], [-4.59, 4.45, 12.6], [-3.07, 3.57, 17.63], [-4.54, 2.69, 11.97], [-4.58, 2.67, 17.01], [-4.57, 4.45, 14.49], [-3.1, 3.58, 19.5], [1.54, 2.67, 10.07], [0.08, -0.17, 5.17], [-0.03, 1.91, 2.32], [1.55, 0.87, 7.59], [-0.05, 0.06, 1.85], [0.01, -0.07, 7.02], [-0.38, 2.21, 4.03], [1.54, 0.89, 9.47], [1.57, 2.64, 20.13], [0.01, 0.0, 15.1], [0.02, 1.79, 12.59], [1.52, 0.89, 17.61], [0.02, 0.0, 11.97], [-0.01, 0.0, 16.98], [0.01, 1.78, 14.48], [1.48, 0.89, 19.48], [0.01, 5.32, 20.16], [-1.49, 2.68, 15.11], [-1.52, 4.45, 12.59], [0.01, 3.56, 17.63], [-1.5, 2.69, 11.95], [-1.53, 2.68, 17.0], [-1.52, 4.45, 14.49], [0.01, 3.54, 19.53], [-1.54, 7.98, 20.17], [-3.05, 5.35, 15.11], [-3.07, 7.12, 12.59], [-1.53, 6.22, 17.64], [-3.06, 5.34, 11.96], [-3.07, 5.34, 17.0], [-3.06, 7.12, 14.49], [-1.54, 6.21, 19.54], [4.61, 2.65, 20.16], [3.07, 0.0, 15.11], [3.07, 1.79, 12.59], [4.58, 0.87, 17.67], [3.08, 0.0, 11.97], [3.06, -0.01, 16.99], [3.03, 1.77, 14.48], [4.54, 0.84, 19.62], [3.08, 5.32, 20.16], [1.53, 2.67, 15.11], [1.54, 4.46, 12.59], [3.07, 3.55, 17.64], [1.54, 2.68, 11.96], [1.54, 2.67, 16.99], [1.53, 4.46, 14.48], [3.09, 3.55, 19.52], [1.54, 7.98, 20.17], [0.01, 5.35, 15.11], [-0.01, 7.12, 12.58], [1.55, 6.22, 17.63], [0.0, 5.34, 11.95], [0.0, 5.34, 17.0], [0.01, 7.13, 14.48], [1.54, 6.21, 19.53], [0.0, 10.65, 20.16], [-1.53, 8.01, 15.12], [-1.54, 9.81, 12.6], [0.0, 8.84, 17.69], [-1.54, 8.02, 11.97], [-1.54, 7.99, 17.01], [-1.51, 9.81, 14.52], [0.0, 8.86, 19.57], [7.7, 2.66, 20.14], [6.14, 0.01, 15.13], [6.12, 1.79, 12.57], [7.69, 0.87, 17.63], [6.14, 0.0, 11.97], [6.13, 0.0, 17.02], [6.01, 1.77, 14.47], [7.68, 0.88, 19.53], [6.16, 5.32, 20.15], [4.53, 2.66, 15.12], [4.6, 4.46, 12.59], [6.14, 3.54, 17.63], [4.59, 2.68, 11.95], [4.6, 2.65, 17.02], [4.59, 4.44, 14.49], [6.15, 3.54, 19.52], [4.61, 7.99, 20.15], [3.07, 5.34, 15.11], [3.07, 7.15, 12.59], [4.61, 6.21, 17.64], [3.07, 5.37, 11.96], [3.08, 5.33, 17.0], [3.09, 7.11, 14.48], [4.62, 6.21, 19.53], [3.07, 10.66, 20.16], [1.57, 7.99, 15.08], [1.52, 9.8, 12.38], [3.08, 8.88, 17.64], [1.51, 7.98, 11.93], [1.54, 8.0, 16.99], [1.63, 9.77, 14.39], [3.07, 8.88, 19.54], [9.22, 5.32, 20.13], [7.44, 2.73, 15.08], [7.67, 4.45, 12.57], [9.24, 3.54, 17.59], [7.6, 2.71, 11.85], [7.68, 2.64, 16.96], [7.62, 4.49, 14.47], [9.23, 3.54, 19.5], [7.69, 8.0, 20.15], [6.11, 5.36, 15.11], [6.12, 7.17, 12.6], [7.69, 6.21, 17.62], [6.12, 5.38, 11.96], [6.15, 5.32, 17.0], [6.14, 7.13, 14.49], [7.69, 6.22, 19.52], [6.14, 10.66, 20.15], [4.62, 8.01, 15.12], [4.64, 9.97, 12.67], [6.16, 8.88, 17.63], [4.56, 8.13, 11.97], [4.62, 7.99, 17.01], [4.67, 9.78, 14.54], [6.15, 8.88, 19.53], [12.3, 5.34, 20.15], [11.07, 2.67, 15.17], [10.81, 4.37, 12.61], [12.34, 3.56, 17.66], [10.89, 2.56, 11.94], [10.82, 2.66, 17.04], [10.82, 4.4, 14.5], [12.31, 3.56, 19.54], [10.74, 7.96, 20.12], [9.23, 5.28, 15.1], [9.24, 7.08, 12.6], [10.77, 6.2, 17.61], [9.25, 5.29, 11.97], [9.23, 5.31, 16.98], [9.23, 7.07, 14.49], [10.76, 6.2, 19.5], [9.19, 10.67, 20.11], [7.7, 7.98, 15.11], [7.72, 9.77, 12.6], [9.22, 8.88, 17.62], [7.69, 7.99, 11.97], [7.69, 7.98, 16.99], [7.71, 9.76, 14.49], [9.22, 8.88, 19.51], [13.83, 8.03, 20.15], [12.34, 5.33, 15.11], [12.32, 7.09, 12.6], [13.85, 6.23, 17.64], [12.32, 5.31, 11.97], [12.32, 5.33, 17.0], [12.32, 7.1, 14.49], [13.84, 6.24, 19.53], [12.12, 10.56, 20.2], [10.77, 7.98, 15.1], [10.78, 9.76, 12.6], [12.3, 8.87, 17.61], [10.77, 7.98, 11.98], [10.76, 7.98, 16.99], [10.77, 9.76, 14.49], [12.28, 8.84, 19.49], [15.37, 10.65, 20.17], [13.85, 8.0, 15.11], [13.85, 9.77, 12.6], [15.38, 8.88, 17.64], [13.85, 7.99, 11.97], [13.85, 8.0, 17.0], [13.85, 9.77, 14.49], [15.38, 8.88, 19.54]]}}, "run_times": ["r²SCAN relaxation of the crystal's own cell in VASP (8 atoms): 116 s on 16 vCPUs (AMD EPYC).", "r²SCAN relaxation in VASP (192 atoms): 622 s on 32 vCPUs (AMD EPYC).", "a leg of a r²SCAN trajectory in VASP, 13 runs (192 atoms): 1,558 to 3,765 s each on 32 vCPUs (AMD EPYC, Intel Xeon).", "r²SCAN relaxation after a trajectory, in VASP, 2 runs (192 atoms): 365 to 1,434 s each on 32 vCPUs (AMD EPYC).", "single points in VASP (r²SCAN, PBEsol, RPBE), 3 runs (192 atoms): 173 to 808 s each on 32 vCPUs (AMD EPYC, Intel Xeon).", "single point in VASP (r²SCAN), 4 runs (192 atoms): 382 to 521 s each on 32 vCPUs (AMD EPYC).", "single points in VASP (r²SCAN, HSE06), 3 runs (192 atoms): 840 to 1,263 s each on 32 vCPUs (AMD EPYC, Intel Xeon).", "r²SCAN single point in VASP, with Bader's charges by critic2 (192 atoms): 201 s on 32 vCPUs (AMD EPYC)."]}